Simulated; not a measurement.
{"title": "HBr splitting its H–Br bond, from starts over La and O, on bare hexagonal La₂O₃(0001)", "sort": "an etchant's dissociation", "process": "chemical etching, by neutral molecules or atoms in a vacuum, with no ions, light or solvent", "equation": "the surface + HBr(g) → Br (on 2 La) + H (on 1 O), with the surface's La57–O84 formed", "notation": "A star marks an atom that is bound to the rest of the solid, a dot a dangling bond, and (g) one molecule or atom in the gas.", "surface": "bare hexagonal La₂O₃(0001).", "molecules": ["HBr, hydrogen bromide"], "series": [{"series": "A molecule parts over two of the surface's atoms (the proton's relay: none; the surface: bare hexagonal La₂O₃(0001); the atoms to which its halves are drawn: La and O)", "what_changes": "the etchant", "here": "HBr"}, {"series": "A molecule parts over two of the surface's atoms (the etchant: HBr; the proton's relay: none; the atoms to which its halves are drawn: a cation and O)", "what_changes": "the surface and its site", "here": "bare hexagonal La₂O₃(0001); La and O"}, {"series": "A molecule parts over two of the surface's atoms (the etchant: HBr; the proton's relay: none; the surface: bare hexagonal La₂O₃(0001); the atoms to which its halves are drawn: La and O; the earlier steps' gas: HBr)", "what_changes": "the number of earlier steps on that atom", "here": "0"}], "method": {"slab": "The slab was cut from the bulk crystal, with 2 layers of five planes, of which the lowest is held. Its back is bare and relaxed. For this record DFT relaxed all but the 45 held atoms of the slab's 90 (La₃₆O₅₄), in a periodic cell of 11.79 by 11.79 Å at 120° (1.20 nm²) that is 27.5 Å high.", "dft": "Plane-wave PAW DFT, with a cutoff of 540 eV (around which the plane waves fade out), the Γ point alone, Gaussian smearing of 0.01 eV and a dipole correction. Each gas is one molecule in a box, at the same cutoff. Structures were converged on r²SCAN+rVV10's own forces, to 0.03 eV/Å unless a doubt says otherwise, by our optimiser, in which a learned potential only chooses the next point. Each energy is then a single point with a search for lower electronic states, magnetic ones included. The values in HSE06-D3(BJ), rev-vdW-DF2, RPBE and ωB97M-V are such single points on r²SCAN+rVV10's structures, and not those methods' own minima or saddles. RPBE has no dispersion term, so can put a state that dispersion binds, as it does a large adsorbed molecule, far too high. The values on a finer k-mesh are single points on the same structures.", "search": "Paths were searched with the potential PET-MAD (PET-MAD-S 1.6, learned from r²SCAN without spin), with D3(BJ) added. From 3 choices of reacting atoms it relaxed 106 poses with the bonds half made, tried to climb from 13 of them to saddles, and drove the bonds from 10 other starts, and found 11 paths, repeats included. One of the lowest paths was then tried in DFT. A lower path, or another reaction altogether, may exist. Any barrier between the gas and the path's start wasn't searched for in DFT. Beside those counts, a second search from 40 new starts, with another learned potential, offered DFT no further path.", "zero_point_terms": "They are harmonic, from the vibrations of 11 atoms at and around the reacting bonds, with all the others held."}, "known_errors": ["This sort of step hasn't been checked against measurements. Where 17 saddles from the same search were set against experiments, mostly for small molecules on silicon and metals, r²SCAN+rVV10's energy from the gas was off by 0.38 eV on average (70% of their mean size), and too low in 16.", "In a random 44 steps with a whole barrier, a harder search from another seed moved that by a mean 0.04 eV (3%), and lowered no highest saddle by over 0.05 eV, but in two it found only a barrier 0.3 or 0.5 eV (5 or 48%) higher. Of eight with a partial or stray path, it lowered one by 1.05 eV (75% of those barriers' mean). Of 11 with no barrier, it gave a saddle in one. ", "Energies are electronic ones, extrapolated to no smearing, with no zero-point, thermal or entropy terms and no spin–orbit coupling. They hold for this slab and coverage, and the slab's size wasn't varied for this case."], "reacting_bonds": {"mechanism_searched": "The molecule's Br is drawn towards La, but may end elsewhere. Its H is drawn towards O, but may end elsewhere.", "site_and_mechanism": "over two bonded atoms", "bonds_to_break": ["Br91–H92"], "pairs_that_the_search_drew_together": ["La73–Br91", "O82–H92"]}, "outcome": "No barrier was found along this path. DFT followed it downhill to the reacted state. It starts 0.21 eV below the reactants apart, with the gas's nearest atom 2.6 Å from one of the surface's. The gas can also stay whole, as the adsorbed complex, and the barrier from that is unknown.", "values": [{"quantity": "barrier from the path's start to its end", "definition": "No saddle was found, in r²SCAN+rVV10. The other methods didn't test that.", "eV": {"r²SCAN+rVV10": 0.0}}, {"quantity": "adsorption energy", "definition": "The energy of the adsorbed complex less that of the reactants apart. It's negative where the gas binds, before it reacts. Only places near the reacting sites were searched.", "eV": {"r²SCAN+rVV10": -0.32, "HSE06-D3(BJ)": -0.39, "rev-vdW-DF2": -0.27, "RPBE": 0.05, "ωB97M-V": -0.3, "r²SCAN+rVV10 on a finer k-mesh": -0.32}, "agreement": "The slab's 4 methods with dispersion agree on the sign, and span 0.12 eV, or 38% of r²SCAN+rVV10's value. RPBE, without dispersion, has the opposite sign to r²SCAN+rVV10.", "zero_point_term_to_add_eV": {"r²SCAN+rVV10": 0.04}}, {"quantity": "reaction energy", "definition": "The energy of the path's end less that of the reactants apart. It's negative where the step releases energy. The product is the minimum in which this path ends, and may not be the lowest.", "eV": {"r²SCAN+rVV10": -2.11, "HSE06-D3(BJ)": -2.33, "rev-vdW-DF2": -1.82, "RPBE": -1.36, "ωB97M-V": -2.13, "r²SCAN+rVV10 on a finer k-mesh": -2.13}, "agreement": "The slab's 4 methods with dispersion agree on the sign, and span 0.51 eV, or 24% of r²SCAN+rVV10's value. RPBE, without dispersion, has the same sign as r²SCAN+rVV10.", "zero_point_term_to_add_eV": {"r²SCAN+rVV10": 0.16}}], "notes": ["A separate search over sites and conformers found no product of this equation alone that lies more than 0.05 eV below this path's."], "states": {"about": "All of these are r²SCAN+rVV10's, unless a key names another method. An atom's number is its place in the cell, and a bonded neighbour is any atom within about 1.3 times the sum of the covalent radii, which at a saddle can be a mere contact. Energies count from the surface before the step, with any arriving gas far away. Stiff vibrations are the harmonic ones above 1300 cm⁻¹, of the atoms around the reacting bonds alone. A slab's gap and edges are those of the whole thin slab at its k-points, surface states and underside included, so they aren't the material's own. Where a molecule has no bound empty level, its LUMO is a state of its box. The dipole is the whole cell's, and is positive where its positive end is on top.", "in_order": [{"state": "the surface before the step", "is": "a minimum", "bonded_neighbours_Å": {"La73": "O82 2.35, O85 2.35, O84 2.35, O64 2.72, O68 2.72, O67 2.72", "O82": "La73 2.35, La74 2.35, La79 2.35"}, "bader_charges_e": {"La73": 2.09, "O82": -1.38}, "gap_eV": {"r²SCAN+rVV10": 4.46, "HSE06-D3(BJ)": 5.39}, "band_edges_from_the_vacuum_eV": {"r²SCAN+rVV10": {"highest_filled": -5.81, "lowest_empty": -1.34}, "HSE06-D3(BJ)": {"highest_filled": -6.44, "lowest_empty": -1.05}}, "dipole_e_Å": 0.01}, {"state": "the arriving gas", "is": "a molecule of HBr", "lengths_Å": {"Br91–H92": 1.42}, "stiff_vibrations_per_cm": [2637], "bonded_neighbours_Å": {"Br91": "H92 1.42", "H92": "Br91 1.42"}, "bader_charges_e": {"Br91": -0.13, "H92": 0.13}, "homo_lumo_gap_eV": {"r²SCAN+rVV10": 6.8, "HSE06-D3(BJ)": 7.31}}, {"state": "the adsorbed complex", "is": "a minimum off the path, the lowest that was found with the gas whole, which may lie at another site", "energy_eV": -0.32, "lengths_Å": {"Br91–H92": 1.43, "Br91–La73": 3.37, "Br91–O82": 2.93}, "stiff_vibrations_per_cm": [2546], "bonded_neighbours_Å": {"La73": "O85 2.34, O84 2.35, O82 2.37, O68 2.73, O64 2.73, O67 2.74, Br91 3.37", "O82": "La79 2.35, La74 2.35, La73 2.37", "Br91": "H92 1.43, La73 3.37", "H92": "Br91 1.43"}, "bader_charges_e": {"La73": 2.08, "O82": -1.36, "Br91": -0.12, "H92": 0.11, "sum over the atoms from the gas": -0.01}, "gap_eV": {"r²SCAN+rVV10": 4.46, "HSE06-D3(BJ)": 5.21}, "dipole_e_Å": 0.14}, {"state": "the path's start", "is": "no minimum, but the point from which DFT's free relaxation began, as the potential's search placed it", "energy_eV": -0.21, "lengths_Å": {"Br91–H92": 1.43, "La73–Br91": 4.77, "O82–H92": 2.59}}, {"state": "the path's end", "is": "a minimum", "energy_eV": -2.11, "lengths_Å": {"Br91–H92": 2.58, "La73–Br91": 3.15, "O82–H92": 0.97}, "stiff_vibrations_per_cm": [3704], "bonded_neighbours_Å": {"La73": "O85 2.31, O84 2.36, O68 2.55, O82 2.61, O64 2.77, O67 2.84, Br91 3.15", "O82": "H92 0.97, La74 2.45, La79 2.57, La73 2.61", "Br91": "La73 3.15, La81 3.19", "H92": "O82 0.97"}, "bader_charges_e": {"La73": 2.09, "O82": -1.34, "Br91": -0.77, "H92": 0.57, "sum over the atoms from the gas": -0.2}, "gap_eV": {"r²SCAN+rVV10": 4.26, "HSE06-D3(BJ)": 5.22}, "dipole_e_Å": -0.36, "other_bonds_since_the_reactants": "La57–O84 and La81–Br91 formed"}]}, "structures": {"about": "Positions in Å of the reacting groups and the atoms that hold them, with the vacuum along +z. The minima and saddles are r²SCAN+rVV10's. The slab is periodic in its plane, so two bonded atoms may be printed a cell apart.", "the path's start": "O64 0.00 0.06 14.19; O67 3.93 -0.01 14.15; O68 1.91 3.37 14.19; La73 1.95 1.13 15.70; La74 0.00 4.50 15.70; La79 -1.95 1.14 15.69; La81 0.00 -2.28 15.67; O82 0.00 2.25 16.45; O84 1.96 -1.15 16.25; O85 3.93 2.27 16.24; Br91 0.71 1.43 20.29; H92 0.32 1.86 18.99", "the path's end": "O64 -0.24 0.28 14.24; O67 4.16 0.17 14.11; O68 1.82 3.28 14.28; La73 1.98 1.14 15.66; La74 -0.02 4.61 15.64; La79 -2.03 1.09 15.71; La81 -0.08 -2.27 15.76; O82 -0.05 2.40 16.69; O84 2.00 -1.20 15.32; O85 3.89 2.26 16.30; Br91 0.77 -0.35 18.16; H92 0.04 2.06 17.59"}, "run_times": ["search for the step's paths with the learned potential PET-MAD and D3(BJ) (92 atoms): 850 s on 16 vCPUs (AMD EPYC).", "starts for a second search with the learned potential PET-MAD and D3(BJ) (92 atoms): 561 s on 8 vCPUs (AMD EPYC).", "searches for saddles and their ends with a learned potential, and not DFT (92 atoms): 19 s on one shared H100.", "r²SCAN+rVV10 relaxation, with the learned potential PET-MAD choosing the steps, 7 runs (90 to 92 atoms): 33 to 587 s each on 16 vCPUs (AMD EPYC, Intel Xeon).", "r²SCAN+rVV10 single point, with a search for lower electronic states, 10 runs (90 to 92 atoms): 56 to 170 s each on 16 vCPUs (AMD EPYC, Intel Xeon).", "r²SCAN+rVV10 relaxation of a molecule in the DFT code, with the learned potential PET-MAD choosing the steps (2 atoms): 13 s on 8 vCPUs (AMD EPYC).", "r²SCAN+rVV10 single point of a molecule in the DFT code, with a search for lower electronic states, 2 runs (2 atoms): 14 to 16 s each on 8 vCPUs (AMD EPYC).", "r²SCAN+rVV10 search for saddles and their ends in the DFT code, with the learned potential PET-MAD choosing the steps (92 atoms): 150 s on 16 vCPUs (AMD EPYC).", "search for the lowest product with the learned potential PET-MAD and D3(BJ) (92 atoms): 242 s on 16 vCPUs (AMD EPYC).", "rev-vdW-DF2 single point of a molecule in the DFT code, with a search for lower electronic states (2 atoms): 11 s on 8 vCPUs (AMD EPYC).", "RPBE single point of a molecule in the DFT code, with a search for lower electronic states (2 atoms): 6 s on 8 vCPUs (AMD EPYC).", "HSE06-D3(BJ) single point of a molecule in the DFT code, with a search for lower electronic states (2 atoms): 13 s on 8 vCPUs (AMD EPYC).", "ωB97M-V single point of a molecule in the DFT code, with a search for lower electronic states (2 atoms): 33 s on 8 vCPUs (AMD EPYC).", "rev-vdW-DF2 single point, with a search for lower electronic states (90 atoms): 38 s on 16 vCPUs (AMD EPYC).", "RPBE single point, with a search for lower electronic states (90 atoms): 30 s on 16 vCPUs (AMD EPYC).", "HSE06-D3(BJ) single point, with a search for lower electronic states (90 atoms): 14 s on one H200.", "ωB97M-V single point, with a search for lower electronic states (90 atoms): 34 s on one H100.", "rev-vdW-DF2 single points on 2 structures in the DFT code, with a search for lower electronic states (92 atoms): 89 s on 16 vCPUs (AMD EPYC).", "RPBE single points on 2 structures in the DFT code, with a search for lower electronic states (92 atoms): 70 s on 16 vCPUs (AMD EPYC).", "HSE06-D3(BJ) single points on 2 structures in the DFT code, with a search for lower electronic states (92 atoms): 41 s on one H200.", "ωB97M-V single points on 2 structures in the DFT code, with a search for lower electronic states (92 atoms): 57 s on one H200.", "r²SCAN+rVV10 single points on 2 structures in the DFT code, with a search for lower electronic states (92 atoms): 344 s on 16 vCPUs (AMD EPYC).", "r²SCAN+rVV10 force constants by finite differences in the DFT code, 3 runs (90 to 92 atoms): 352 to 607 s each on 16 vCPUs (AMD EPYC).", "r²SCAN+rVV10 force constants by finite differences in the DFT code (2 atoms): 20 s on 8 vCPUs (AMD EPYC)."]}